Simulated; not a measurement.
{"formula": "Zr5In2Si2", "space_group": "Cmce", "property": "plasma frequency and Fermi velocity", "method": {"name": "r²SCAN", "program": "The DFT code and BoltzTraP2 26.3.1", "known_error": "In our tests on 28 metals, its plasma frequencies missed the measured ones by 13% in the median and were mostly too high, most of all in the magnets Fe and FeSn, at 1.7 and 2.6 times the measured."}, "notes": ["BoltzTraP2 interpolated the bands from 654 irreducible k-points. The sums over the Fermi surface are at 300 K, without spin–orbit coupling. The plasma frequency is Drude's, unscreened. All electrons are taken to have one mean free path λ, which isn't calculated. Correlations that make electrons heavier are left out."], "values": {"plasma_frequency_eV": 2.27, "rms_fermi_velocity_1e5_m_per_s": 2.73, "resistivity_times_mean_free_path_1e-16_ohm_m2": 28.3, "lowest_plasma_frequency_eV": 1.47, "highest_plasma_frequency_eV": 2.59, "resistivity_times_mean_free_path_along_best_axis_1e-16_ohm_m2": 22.6, "resistivity_times_mean_free_path_along_worst_axis_1e-16_ohm_m2": 55.5}, "structure": {"cell": {"a": 14.526, "b": 7.217, "c": 7.17}, "sites": [["Zr", "4a", 0, 0, 0], ["Zr", "16g", 0.1201, 0.1819, 0.3209], ["In", "8d", 0.2205, 0, 0], ["Si", "8f", 0, 0.1196, 0.6213]], "relaxed_in": "r²SCAN", "starting_structure": "a calculated one from the Alexandria database"}, "ground_state": {"method": "r²SCAN", "program": "dft", "energy_above_hull_meV_per_atom": 65, "magnetic_order": "none"}, "notes_on_the_results": {"notes": ["The plasma frequency is 2.59 eV along c, 2.56 along b and 1.47 along a, with a root mean square of 2.27. On their own k-mesh, these sums have 0.55 states per eV and atom at the Fermi level.", "The resistivity times λ is 22.6 × 10⁻¹⁶ Ω m² along c, 23.0 along b and 55.5 along a, with a harmonic mean of 28.3."]}, "run_times": {"this_property": ["r²SCAN single point with band energies, 7 runs (18 atoms, 128 k-points): from 11 s (bands at 42 k-points) to 84 s (bands at 320 k-points) on 16 vCPUs, summing to 5.3 min.", "BoltzTraP2, band interpolation and Boltzmann transport, 4 runs (18 atoms, 9 bands): from 3 s (265 irreducible k-points) to 7 s (654 irreducible k-points) on 4 vCPUs (AMD EPYC), summing to 18 s.", "Together these used 86 vCPU-minutes."]}}